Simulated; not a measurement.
{"formula": "K3Ag3ZnF8", "space_group": "R-3m", "property": "effective masses", "method": {"name": "r²SCAN without spin–orbit coupling or phonons, as the bare bands' conductivity masses, averaged over each edge's carriers at 300 K", "program": "The DFT code and BoltzTraP2 26.3.1", "known_error": "We have no test on bands as narrow as its holes', whose masses depend strongly on the functional, and whose real carriers often hop as small polarons, while in our tests the electrons' masses of 12 semiconductors were 8% off HSE06's."}, "notes": ["A carrier's mass is the harmonic mean over directions.", "The distance to the next band is the least at one k-point, among the states within 0.1 eV of the edge.", "A density-of-states mass gives the effective density of states at 300 K, and can lie under the conductivity mass where a band isn't parabolic.", "Coordinates of k are in the reciprocal axes of the conventional cell.", "The remaining notes are on the crystal's structure and ground state.", "r²SCAN puts Cu's and Ag's filled d levels too high, so such a compound's gap is typically 1 to 2 eV too narrow, and can close."], "values": {"electron_mass_mₑ": 0.6, "electron_masses_by_direction_mₑ": {"in the ab plane": 0.56, "along c": 0.7}, "electron_density_of_states_mass_mₑ": 0.6, "effective_density_of_conduction_states_at_300_K_per_cm3": 1.2e+19, "conduction_bottom_at": "Γ", "distance_to_the_next_conduction_band_eV": 3.45, "hole_mass_mₑ": 31, "hole_masses_by_direction_mₑ": {"in the ab plane": 26, "along c": 49}, "hole_density_of_states_mass_mₑ": 27, "effective_density_of_valence_states_at_300_K_per_cm3": 3.6e+21, "valence_top_at": "zone-boundary point k = (0.5, 0, 0.5)", "distance_to_the_next_valence_band_eV": 0.0}, "structure": {"cell": {"a": 7.011, "c": 17.941}, "sites": [["K", "9d", 0.5, 0, 0.5], ["Ag", "9e", 0.5, 0, 0], ["Zn", "3a", 0, 0, 0], ["F", "6c", 0, 0, 0.2552], ["F", "18h", 0.139, 0.861, 0.065]], "relaxed_in": "r²SCAN", "starting_structure": "a calculated one from the Alexandria database"}, "ground_state": {"method": "r²SCAN", "program": "dft", "energy_above_hull_meV_per_atom": 63, "magnetic_order": "none"}, "notes_on_the_results": {"notes": ["The remaining notes are on the crystal's structure and ground state.", "The crystal's relaxation began in space group C2/m with 15 atoms in the primitive cell, and ended within 0.03 Å of the higher symmetry of space group R-3m."]}, "run_times": {"this_property": ["r²SCAN single point with band energies (15 atoms, 50 k-points, bands at 32 k-points): 6 s on 4 vCPUs (AMD EPYC).", "r²SCAN single point with band energies, 4 runs (15 atoms, 50 k-points): from 8 s (bands at 64 k-points) to 21 s (bands at 320 k-points) on 16 vCPUs (Intel Xeon), summing to 64 s.", "BoltzTraP2, band interpolation and Boltzmann transport (15 atoms, 7 bands, 199 irreducible k-points): 4 s on 4 vCPUs (AMD EPYC).", "Together these used 18 vCPU-minutes."]}}